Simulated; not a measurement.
{"formula": "BaSrCdAsP", "space_group": "Cmc2_1", "property": "band gap", "method": {"name": "HSE06, without phonons or spin–orbit coupling, but for the values that name the coupling", "program": "dft", "known_error": "In our tests on 150 semiconductors to which it gave 1 to 4 eV, HSE06 missed the measured gap by 0.3 eV on average, and was up to about 1 eV too narrow in ionic ones."}, "values": {"band_gap_eV": 1.45, "gap_type": "direct", "valence_top_at": "Γ", "conduction_bottom_at": "Γ", "least_direct_gap_eV": 1.45, "band_gap_with_spin_orbit_eV": 1.42}, "structure": {"cell": {"a": 4.48, "b": 17.559, "c": 7.383}, "sites": [["Ba", "4a", 0, 0.1988, 0], ["Sr", "4a", 0, 0.0297, 0.3131], ["Cd", "4a", 0, 0.407, 0.1583], ["As", "4a", 0, 0.1691, 0.5599], ["P", "4a", 0, 0.4439, 0.5201]], "relaxed_in": "r²SCAN+rVV10", "starting_structure": "a calculated one from the Open Quantum Materials Database"}, "ground_state": {"method": "r²SCAN+rVV10", "program": "dft", "energy_above_hull_meV_per_atom": 4, "band_gap_eV": 1.14, "magnetic_order": "none"}, "notes_on_the_results": {"notes": ["The gap with spin–orbit coupling is HSE06's, less the 0.03 eV that the coupling takes from the gap in r²SCAN on this structure."]}, "run_times": {"this_property": ["HSE06 single point with band energies (10 atoms, 48 k-points, bands at 1 k-point): 10 s on 16 vCPUs (AMD EPYC).", "r²SCAN single point, 2 runs (10 atoms): 18 s (36 k-points) and 35 s (160 k-points) on 4 vCPUs (Intel Xeon).", "r²SCAN single point with band energies, 2 runs (10 atoms, 36 k-points): 20 s (bands at 9 k-points) and 56 s (bands at 62 k-points) on 4 vCPUs (Intel Xeon).", "r²SCAN+SOC single point with band energies (10 atoms, 36 k-points, with a search for the band edges over many further k-points): 39 s on 16 vCPUs (Intel Xeon).", "Together these used 22 vCPU-minutes.", "Of these, the runs added for a study of the band edges with spin–orbit coupling (methods run: r²SCAN, r²SCAN+SOC) used 19 vCPU-minutes.", "A calculation may also rest on runs that weren't added for it."]}}